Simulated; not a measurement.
{"formula": "Tl6PuO12", "space_group": "R-3", "property": "plasma frequency and Fermi velocity", "method": {"name": "r²SCAN", "program": "The DFT code and BoltzTraP2 26.3.1", "known_error": "In our tests on 28 metals, its plasma frequencies missed the measured ones by 13% in the median and were mostly too high, most of all in the magnets Fe and FeSn, at 1.7 and 2.6 times the measured."}, "notes": ["BoltzTraP2 interpolated the bands from 156 irreducible k-points. The sums over the Fermi surface are at 300 K, without spin–orbit coupling. The plasma frequency is Drude's, unscreened. All electrons are taken to have one mean free path λ, which isn't calculated. Correlations that make electrons heavier are left out.", "In reality an actinide's 5f bands are much changed by spin–orbit coupling and by correlation, which are left out, so these figures are only a rough guide wherever those bands reach the Fermi level.", "These are the figures of the magnetic order that is given, and can change much with that order.", "The remaining notes are on the crystal's structure and ground state.", "A partly filled 5f shell has several states in r²SCAN, and a calculation can end in one that is up to 0.1 eV per atom above the lowest, with another gap and another ranking of the magnetic orders.", "r²SCAN can give a metal moments that are too large, or that the real one lacks, and can choose the wrong order."], "caution": "The crystal's structure or ground state is in some doubt; see the notes after the results.", "structure": {"cell": {"a": 9.925, "c": 9.604}, "sites": [["Tl", "18f", 0.035, 0.25, 0.6455], ["Pu", "3a", 0, 0, 0], ["O", "18f", 0.0174, 0.2221, 0.3965], ["O", "18f", 0.0234, 0.1785, 0.8821]], "relaxed_in": "r²SCAN", "starting_structure": "a calculated one from the Alexandria database"}, "values": {"plasma_frequency_eV": 1.89, "rms_fermi_velocity_1e5_m_per_s": 4.85, "resistivity_times_mean_free_path_1e-16_ohm_m2": 68.2, "lowest_plasma_frequency_eV": 1.6, "highest_plasma_frequency_eV": 2.02, "resistivity_times_mean_free_path_along_best_axis_1e-16_ohm_m2": 62.1, "resistivity_times_mean_free_path_along_worst_axis_1e-16_ohm_m2": 84.7, "spin_polarisation_of_current_percent": -8}, "ground_state": {"method": "r²SCAN", "program": "dft", "energy_above_hull_meV_per_atom": 37, "magnetic_order": "ferromagnetic", "kind_of_order_is_decided_in_this_method": false}, "notes_on_the_results": {"notes": ["The plasma frequency is 2.02 eV in the ab plane and 1.60 along c, with a root mean square of 1.89.", "The resistivity times λ is 62.1 × 10⁻¹⁶ Ω m² in the ab plane and 84.7 along c, with a harmonic mean of 68.2.", "The mean plasma frequency is 1.28 eV for the majority spin and 1.39 eV for the minority spin, which add in squares. In these sums the two spins have 0.04 and 0.04 states per eV and atom, with root-mean-square velocities of 4.57 and 5.14 × 10⁵ m/s. With one relaxation time, the current's spin polarisation is 8%, in favour of the minority spin.", "The remaining notes are on the crystal's structure and ground state.", "The ground state's moments on plutonium are the spins alone, without the orbital moments that spin–orbit coupling brings. The real moments on plutonium, and their order, may be quite different, or they may vanish.", "The magnetic order is undecided, since the lowest states are too close to rank with confidence.", "The ground state's Fermi level lies about 1.3 eV above a gap of about 0.5 eV, with 1 electron between them for every 19 atoms. r²SCAN puts the filled 5f levels of plutonium too high and the empty ones too low, which can close a gap, and then makes its magnetic order unreliable. Such salts are usually insulators, so the real crystal may well have a gap.", "Spin–orbit coupling takes the ground state's density of states at the Fermi level from 0.08 to 0.22 per eV per atom."]}, "run_times": {"this_property": ["r²SCAN single point with band energies, 3 runs (19 atoms, 432 k-points, spin-polarised): from 79 s (bands at 156 k-points) to 2.3 min (bands at 320 k-points) on 16 vCPUs (Intel Xeon), summing to 5.0 min.", "BoltzTraP2, band interpolation and Boltzmann transport, 2 runs (19 atoms, 6 bands): 2 s (50 irreducible k-points) and 2 s (156 irreducible k-points) on 4 vCPUs (AMD EPYC).", "Together these used 81 vCPU-minutes."]}}